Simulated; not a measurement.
{"formula": "Mg2Si2As3P", "space_group": "C2", "property": "orbital make-up of the electronic states", "method": {"name": "r²SCAN, with Löwdin's projections of the states", "program": "our DFT code", "known_error": "In our tests on 61 crystals, our DFT code and VASP agreed within 0.05 eV on a centre and 1 point on a share nine times in ten, but another choice of orbitals often changes a share by 10 to 60% of itself, and typically moves a centre by 0.1 eV, or by 0.3 for an early metal's d and 0.7 for a metal's p."}, "notes": ["Our DFT code projects the states on free atoms' orbitals, made orthogonal by Löwdin's method, and our own script averages over energy, so counts and shares are approximate.", "A shell's centre is the mean energy of the middle 80% of its filled states, over all its element's atoms, and its marks are the means around their 10% and 90% points. Its count includes its share of the bonds, so a formally empty shell has one too.", "Energies are from the valence-band top, and states are counted down to −17 eV. A shell may have gaps between its marks, so its centre is a mean and needn't be a level. Weight in a distant band can pull a mark far out, and the centre too.", "The shares of the highest filled and the lowest empty state are means over any states that are degenerate with them. Those within 0.3 eV can differ, since a flatter band nearby can outweigh that state.", "The rest of the states lies in shells that aren't named, such as most elements' outer s, or in no orbital, as between the atoms. Most metals' empty p shells aren't projected on, so their neighbours' counts and shares take in part of that weight.", "The remaining notes are on the crystal's structure and ground state.", "The gap in r²SCAN is typically 20 to 30% too narrow, by our tests."], "structure": {"cell": {"a": 12.021, "b": 5.885, "c": 5.848, "beta": 118.53}, "sites": [["Mg", "4c", 0.1212, 0, 0.8647], ["Si", "4c", 0.123, 0.4879, 0.3785], ["As", "2a", 0, 0.7033, 0], ["As", "4c", 0.2501, 0.741, 0.715], ["P", "2b", 0, 0.2852, 0.5]], "relaxed_in": "r²SCAN", "starting_structure": "a calculated one from the Open Quantum Materials Database"}, "values": {"filled_shells": {"Si 3p": {"electrons_per_atom": 2.4, "centre_eV": null, "lower_mark_eV": null, "upper_mark_eV": -1.8}, "As 4s": {"electrons_per_atom": 1.6, "centre_eV": -10.46, "lower_mark_eV": -12.3, "upper_mark_eV": -5.0}, "As 4p": {"electrons_per_atom": 4.1, "centre_eV": -2.28, "lower_mark_eV": -5.5, "upper_mark_eV": -0.5}, "P 3p": {"electrons_per_atom": 4.2, "centre_eV": -2.61, "lower_mark_eV": -5.9, "upper_mark_eV": -0.7}}, "shares_within_0.3_eV_of_the_valence_band_top_percent": {"As 4p": 75, "P 3p": 17, "Si 3p": 3, "the rest": 5}, "shares_within_0.3_eV_of_the_conduction_band_bottom_percent": {"Si 3p": 41, "As 4p": 10, "As 4s": 7, "P 3p": 2, "the rest": 39}, "shares_of_the_highest_filled_state_percent": {"As 4p": 72, "P 3p": 21, "Si 3p": 2, "the rest": 4}, "shares_of_the_lowest_empty_state_percent": {"Si 3p": 43, "As 4p": 9, "As 4s": 7, "P 3p": 2, "the rest": 39}}, "ground_state": {"method": "r²SCAN", "program": "our DFT code", "energy_above_hull_meV_per_atom": 2, "magnetic_order": "none"}, "notes_on_the_results": {"notes": ["Part of Si 3p lies far down, among the s bands, which pull its lower mark down to −10.8 eV, and can pull its centre too, which comes out at −4.95 eV, so neither is given as a value."]}, "run_times": {"this_property": ["Our DFT code, r²SCAN single point with density of states (8 atoms, 5×5×5 k-mesh, 11×11×11 k-mesh for the density of states): 22 s on 16 vCPUs (AMD EPYC)."]}}